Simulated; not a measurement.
{"formula": "ScHf7", "space_group": "Immm", "property": "electric field gradients and quadrupole couplings", "method": {"name": "r²SCAN", "program": "dft", "known_error": "In our tests on 74 crystals, 83 quadrupole couplings of various elements lay typically 10% from the measured ones, and within 25% four times in five, though small ones can be far off."}, "notes": ["The gradients are for atoms at rest. Vzz is the tensor's principal value of largest size. A coupling is the size of eQVzz/h, for the isotope's tabulated quadrupole moment Q (Stone, IAEA, INDC(NDS)-0833, 2021). A site's number counts its element's sites in the structure's order.", "Spin–orbit coupling is left out, which can move the gradients at and beside Hf. In our tests it moved some heavy elements' by next to nothing, and Bi's in Bi₂Se₃ by over half."], "caution": "Some of these results are doubtful; see the notes after them.", "structure": {"cell": {"a": 3.123, "b": 9.794, "c": 11.865}, "sites": [["Sc", "2a", 0, 0, 0], ["Hf", "2d", 0.5, 0, 0.5], ["Hf", "4j", 0.5, 0, 0.2473], ["Hf", "8l", 0, 0.2301, 0.369]], "relaxed_in": "r²SCAN", "starting_structure": "a calculated one from the Alexandria database"}, "values": {"sites": {"Sc": {"Vzz_1e21_V_per_m2": 0.46, "asymmetry": 0.78, "Vzz_axis": "along a (towards a neighbouring Sc)", "isotope": "45Sc", "quadrupole_coupling_size_MHz": 2.46, "highest_NQR_line_MHz": 0.493}, "Hf1": {"Vzz_1e21_V_per_m2": -10.3, "asymmetry": 0.83, "isotope": "177Hf", "quadrupole_coupling_size_MHz": 839, "highest_NQR_line_MHz": 167}, "Hf2": {"Vzz_1e21_V_per_m2": 5.73, "asymmetry": 0.72, "isotope": "177Hf", "quadrupole_coupling_size_MHz": 467, "highest_NQR_line_MHz": 94.5}, "Hf3": {"Vzz_1e21_V_per_m2": 9.67, "asymmetry": 0.61, "isotope": "177Hf", "quadrupole_coupling_size_MHz": 788, "highest_NQR_line_MHz": 162}}}, "ground_state": {"method": "r²SCAN", "program": "dft", "energy_above_hull_meV_per_atom": 25, "magnetic_order": "none"}, "notes_on_the_results": {"notes": ["At Hf1, Hf2 and Hf3, a coarser mesh of k-points may change the gradient by up to a quarter, or by 0.04 × 10²¹ V/m² where it is small.", "Where the asymmetry is near 1, Vzz's sign and axis say little."]}, "run_times": {"this_property": ["r²SCAN single point with electric field gradients, 2 runs (8 atoms): 13 s (1,029 k-points) and 28 s (2,187 k-points) on 16 vCPUs (AMD EPYC)."]}}